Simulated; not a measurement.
{"formula": "FrWF6", "space_group": "C2/c", "property": "refractive index and optical absorption", "method": {"name": "r²SCAN+U by independent particles, moved to HSE06's gap, without excitons, local fields, phonons or spin–orbit coupling", "program": "dft", "known_error": "We have no test on magnets, and in our tests on 54 other crystals with direct gaps over 1.2 eV, it missed the refractive index measured below the gap by 3% on average."}, "notes": ["In a magnet one shift for all transitions is crude, and those within an ion's own shell, which colour many such crystals, are missing. If p, d or f levels of W form a band edge, spin–orbit coupling mixes them, which can brighten a weak or forbidden transition, though not one that parity forbids.", "Spin–orbit coupling, which is left out, may change the gap and this spectrum.", "The onsets share the error of HSE06's gap. In our one test on a magnet of a 4d or 5d metal HSE06's gap was about 2 eV wider than the measured one, and in 44 magnetic insulators of 3d metals it missed by 0.7 eV on average.", "Coordinates of k are in the reciprocal axes of the conventional cell.", "The remaining notes are on the crystal's structure and ground state.", "Nearly all the compounds of Fr from which the hull is built are copies of like elements' compounds, so a missing competing phase is likelier than usual.", "The gap in r²SCAN+U may be too narrow, but a U on Mo or W can also open a gap in a crystal that is really a metal.", "The magnetic orders were compared without spin–orbit coupling, which is strong on W, and can change which is lowest.", "r²SCAN+U can choose the wrong magnetic order, or give one to a crystal that really has none.", "A U can give moments to a compound with one d electron that really has none, as it does the metal SrVO₃, and VO₂, whose ions really pair."], "caution": "The crystal's structure or ground state is in some doubt; see the notes after the results.", "structure": {"cell": {"a": 11.404, "b": 5.107, "c": 11.136, "beta": 99.04}, "sites": [["Fr", "4e", 0, 0.1225, 0.25], ["W", "4c", 0.25, 0.25, 0], ["F", "8f", 0.1127, 0.3925, 0.9002], ["F", "8f", 0.1487, 0.0281, 0.5324], ["F", "8f", 0.215, 0.408, 0.144]], "relaxed_in": "r²SCAN+U (U = 3 eV on W)", "starting_structure": "a guess, made by putting other elements into another crystal's structure, with its cell estimated from like compounds, by learned potentials and a fit to DFT's volumes"}, "values": {"refractive_index_at_long_wavelengths": 1.55, "electronic_permittivity": 2.4, "refractive_index_at_589_nm": 1.57, "refractive_index_at_589_nm_by_polarisation": {"along b": 1.56, "at 27° from a": 1.57, "at 18° from c": 1.58}, "birefringence_at_long_wavelengths": 0.018, "birefringence_at_589_nm": 0.021, "abbe_number": null, "onset_of_direct_absorption_at_1_per_μm_eV": 6.05, "onset_above_band_gap_eV": 3.9, "onset_of_direct_absorption_at_10_per_μm_eV": 6.35, "direct_absorption_at_589_nm_per_μm": 0, "efficiency_of_an_ideal_solar_cell_0.5_μm_thick_by_direct_absorption_percent": 0.7}, "ground_state": {"method": "r²SCAN+U", "program": "dft", "energy_above_hull_meV_per_atom": 0, "magnetic_order": "ferromagnetic", "kind_of_order_is_decided_in_this_method": false}, "notes_on_the_results": {"notes": ["Every transition is moved up by 0.04 eV, which makes the least direct gap 2.16 eV, as in HSE06. That is also its band gap, to within 0.02 eV.", "The transition across r²SCAN+U's least direct gap, at a point near k = (1, 0.38, 0), is forbidden or nearly so: its Kane energy 2|p|²/m is under 0.01 eV. No transition at that point up to 3.0 eV higher has a mean Kane energy of 1 eV.", "Direct absorption that is under 1 per μm, but can still matter in a thick piece, begins at the least direct gap of 2.16 eV.", "The polarisations' onsets lie close together: their spread, from where one reaches 1 per μm to where all do, is 0.02 eV.", "Up to 9 eV, the mean ε₂, smoothed by 0.1 eV, has peaks of 3.2 at 6.9 eV and 1.3 at 7.9 eV.", "The mean index rises by 0.0100 from 656 to 486 nm, for an Abbe number of 57.1, which doesn't count, since the crystal absorbs at or near those wavelengths.", "Sunlight (AM1.5G) offers 11.5 mA/cm² above the band gap of 2.15 eV, of which a film 500 nm thick on a mirror, with no reflection at its front, absorbs 0.4. With only the radiative loss of a perfect absorber with that gap, a film's efficiency would be 0.7%.", "The remaining notes are on the crystal's structure and ground state.", "The magnetic order is undecided, since the lowest states are too close to rank with confidence."]}, "run_times": {"this_property": ["HSE06 single point with band energies, 2 runs (16 atoms, 24 k-points, bands at 5 k-points, spin-polarised): 43 to 51 s each on 32 vCPUs (Intel Xeon).", "PBEsol+U single point, 2 runs (16 atoms, 9 k-points, spin-polarised): 19 to 30 s each on 4 vCPUs (Intel Xeon).", "PBEsol+U search for the lowest filling of the orbitals (16 atoms, 9 k-points, spin-polarised, light settings): 2.5 min on 4 vCPUs (Intel Xeon).", "r²SCAN+U single point with independent-particle optics, 2 runs (16 atoms, 144 k-points, spin-polarised): 87 s (1 k-point for the optics, 36 empty bands) and 14 min (72 empty bands, k·p interpolation between the k-points) on 16 vCPUs (Intel Xeon).", "Together these used 5.2 vCPU-hours."]}}